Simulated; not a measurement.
{"material": "amorphous SiO₂/largely crystalline HfO₂ with an oxide layer of 75% Y and 25% Eu", "family": "dipole layers between amorphous silica and largely crystalline hafnia", "design": {"dopant": "Y", "codopant": "Eu", "share": 25}, "added_cations_1e14_per_cm2": {"Eu": 1.81, "Y": 5.44}, "method": "Learned potentials made this structure. NEP89 quenched the two films, and PET-MAD relaxed them, and then, with every mass set to 25 u, melted the middle of the stack at 5000 K, held it at 3200 K for 4.5 ps, cooled it to 1400 K in 9 ps and then to 100 K, and relaxed it. r²SCAN in VASP at 420 eV (PAW, Γ point, dipole correction) then relaxed it for up to 12 steps, towards 0.12 eV/Å. Atoms tagged 0 stayed where the potentials put them, and those tagged 2 moved as one body. A threshold shift is the vacuum step of a blank, which is the same stack with a layer of HfO₂, less this stack's. The learned potential is poor for open 4f shells, so it melted Y in place of Eu, and only the DFT relaxation tells the two apart. There Eu is trivalent, with its 4f electrons held in the core, so their levels are left out of the gap. Our DFT code has no PAW file of Eu, Gd or Yb with 4f in the core, so VASP calculated these cells. The undoped ones are our DFT code's.", "check_against_measurements": "This method missed its check: for six elements, differences between mean shifts were 0.32 V off, where 0.25 was allowed and predicting no change gives 0.44. That supports a large change's direction, and not its size. The other quantities are unchecked. No measured shift was compared for Eu. Measured with Y alone, in other stacks: −0.14 V for 0.1 nm of its oxide, and −0.22 V for 0.7 nm (Zheng et al., IEEE Transactions on Electron Devices, 2022).", "limits": "There is no silicon channel, gate metal or fixed charge, and the layer was put at the interface by hand. The potentials have no explicit long-range electrostatics. PET-MAD's energies favour large dipoles more than r²SCAN's do, so it probably exaggerates differences between layers. The slab's free faces can set its gap. The melt's height is fixed by an assumed volume for each oxide, which the added thickness mostly repeats.", "note": "This is one small glass. Its step scatters from glass to glass by 0.6 to 1.2 V, depending on the layer, so only the mean of many is a prediction. A state's shares are of its weight inside VASP's PAW spheres, and another division would give other shares.", "zero_of_the_shifts": "The blank only adds HfO₂ to HfO₂, which should shift nothing, yet its vacuum step lies 0.26 ± 0.05 V from that of the stack with no layer, for an unknown cause. So the zero of these shifts is unsure by about that much, and those from the blank were mostly more negative than the measured ones.", "threshold_shift_of_all_cells_V": {"mean": -0.601, "standard_error": 0.073, "cells": 128, "mean_from_the_stack_with_no_layer": -0.336}, "r2SCAN": {"vacuum_step_hafnia_less_silica_eV": -1.516, "slab_gap_eV": 3.988, "highest_filled_state_shares": {"O": 0.87, "Si": 0.0, "Hf": 0.02, "Y": 0.01, "Eu": 0.1}, "lowest_empty_state_shares": {"O": 0.14, "Si": 0.0, "Hf": 0.85, "Y": 0.01, "Eu": 0.0}, "threshold_shift_V": -0.028, "largest_force_left_eV_per_angstrom": 0.066, "dopants": {"Eu": {"effective_coordination_number": 4.32, "oxygen_bond_angstrom": 2.254, "share_of_its_oxygens_on_Si": 0.67, "share_of_its_oxygens_on_Hf": 0.44}, "Y": {"effective_coordination_number": 5.68, "oxygen_bond_angstrom": 2.264, "share_of_its_oxygens_on_Si": 0.45, "share_of_its_oxygens_on_Hf": 0.66}}, "Si_O_Si_bridges": 41, "oxygens_on_one_Si": 16, "O_O_bonds": 0}, "structure_from_the_learned_potentials": {"cell_angstrom": [10.5, 10.5, 29.0], "elements": "O Si Si Si O O O Si O O O O O O O Si O O Si Si O O Si O O Si O O Si O Si O Si O Si O O O Si O O O O O Si Si O O O Si O O O O Si O O Si O O O O O Si O Si O Si Si Si O O O O O Hf O Hf O O Hf Hf Hf Hf Hf O O O Hf O O O O Hf O Hf O O O O O O O O O O O O O Hf O Hf Hf O Hf Hf O O O O Hf Hf O O O Hf O O Hf O Hf Hf Hf O O O Hf O O O O Hf O O O Y O O O Y O O Y O Eu O O O Y Y Y O O Eu", "tags": "11101010011010101100010010001110100001111110111101101010100001010011101011112111111121212122222122121222122212212221111121112221112222112212212111111111111111111111", "positions_angstrom": [[8.963, 10.236, 13.668], [5.595, 7.282, 13.954], [2.617, 6.756, 10.522], [6.634, 8.382, 7.461], [3.812, 7.869, 10.411], [3.826, 2.789, 8.776], [7.305, 0.932, 10.061], [9.465, 2.589, 8.228], [0.504, 2.255, 7.765], [9.43, 3.055, 14.612], [1.204, 7.392, 10.139], [0.215, 10.23, 7.722], [5.637, 7.888, 15.458], [9.564, 5.928, 6.041], [7.583, 3.614, 10.748], [0.152, 10.073, 6.087], [8.857, 5.254, 13.079], [7.076, 3.778, 14.673], [8.408, 1.641, 5.792], [4.251, 2.934, 7.236], [5.741, 6.997, 7.462], [5.53, 9.825, 11.148], [5.97, 5.375, 7.383], [7.142, 5.053, 6.32], [6.804, 5.998, 11.332], [5.689, 0.572, 6.054], [8.088, 7.968, 6.917], [10.138, 7.206, 8.352], [8.002, 2.077, 11.05], [9.434, 7.737, 12.896], [6.505, 4.713, 10.433], [8.391, 1.663, 7.426], [3.614, 3.934, 9.925], [6.766, 9.087, 8.903], [2.854, 0.858, 6.099], [1.548, 0.157, 5.427], [4.211, 0.313, 5.384], [1.344, 0.816, 9.988], [10.357, 6.477, 9.804], [7.098, 7.294, 13.33], [4.983, 4.182, 10.858], [8.169, 9.317, 11.263], [0.309, 4.961, 10.076], [4.683, 4.481, 6.937], [9.351, 9.304, 12.413], [4.234, 8.905, 11.566], [3.363, 0.684, 14.408], [9.397, 2.288, 9.808], [3.076, 2.492, 6.174], [3.617, 0.999, 15.921], [9.061, 6.701, 10.769], [6.43, 4.784, 8.819], [0.341, 9.645, 11.826], [9.149, 4.119, 7.832], [8.546, 4.446, 14.526], [2.651, 0.53, 7.71], [3.057, 10.066, 11.735], [9.586, 7.378, 6.818], [9.504, 0.503, 5.393], [8.792, 3.213, 5.393], [6.974, 1.133, 5.203], [2.686, 3.334, 11.069], [6.045, 9.573, 6.548], [1.522, 0.234, 11.557], [5.433, 1.809, 7.09], [8.686, 4.574, 6.338], [9.188, 1.989, 12.196], [6.977, 9.882, 10.306], [8.159, 6.587, 12.21], [1.196, 0.878, 8.343], [3.182, 2.726, 18.334], [10.424, 8.464, 5.921], [6.855, 1.816, 12.354], [10.264, 2.153, 18.213], [1.426, 2.513, 20.191], [10.21, 8.51, 19.459], [10.206, 1.204, 21.982], [1.684, 1.29, 18.513], [4.733, 5.26, 19.385], [6.514, 5.252, 17.105], [4.932, 1.54, 18.378], [10.247, 3.701, 19.602], [8.332, 1.288, 18.237], [3.18, 4.091, 19.73], [6.706, 4.983, 23.37], [8.79, 10.035, 19.208], [4.958, 8.935, 23.735], [4.974, 2.611, 20.148], [4.958, 7.567, 22.264], [8.769, 4.938, 18.853], [3.202, 3.733, 21.784], [6.706, 6.451, 21.976], [10.21, 3.733, 21.787], [10.206, 4.982, 23.373], [3.204, 1.204, 21.979], [8.046, 1.46, 14.01], [4.953, 3.686, 23.735], [1.459, 8.932, 23.736], [5.01, 8.164, 19.847], [10.205, 6.452, 21.98], [3.454, 0.296, 19.223], [1.458, 3.685, 23.747], [1.455, 0.875, 23.797], [8.456, 0.878, 23.796], [2.96, 7.562, 17.981], [8.453, 6.13, 23.794], [6.713, 3.731, 21.787], [4.957, 0.876, 23.789], [7.075, 7.891, 17.831], [4.957, 2.317, 22.263], [6.714, 8.98, 21.781], [1.837, 5.889, 16.932], [1.456, 7.567, 22.262], [1.455, 6.128, 23.794], [8.457, 7.569, 22.262], [8.381, 6.26, 17.406], [4.601, 2.319, 16.356], [10.077, 7.292, 17.881], [1.16, 4.191, 16.289], [6.718, 2.55, 18.079], [10.206, 10.229, 23.368], [2.991, 8.834, 19.514], [6.435, 0.064, 18.527], [1.428, 4.919, 19.062], [3.208, 6.453, 21.98], [6.709, 10.232, 23.366], [10.208, 8.981, 21.78], [8.515, 2.574, 20.108], [6.944, 8.933, 19.62], [8.207, 0.805, 16.311], [1.456, 2.32, 22.271], [8.458, 2.321, 22.269], [3.205, 10.228, 23.366], [8.461, 3.687, 23.746], [3.771, 5.293, 16.539], [8.428, 7.645, 20.174], [3.205, 4.981, 23.371], [6.71, 1.203, 21.977], [2.077, 1.236, 16.498], [4.958, 6.129, 23.797], [8.46, 8.935, 23.737], [5.246, 4.168, 15.57], [3.206, 8.98, 21.779], [1.437, 7.716, 20.221], [2.453, 6.445, 12.115], [6.692, 4.108, 19.555], [1.442, 6.874, 15.319], [5.003, 5.754, 14.075], [1.123, 9.891, 18.895], [3.512, 4.644, 12.764], [8.949, 5.565, 15.632], [4.615, 8.205, 12.973], [6.483, 9.797, 16.181], [3.149, 5.477, 9.605], [0.633, 6.361, 13.507], [1.325, 4.246, 13.307], [4.383, 3.177, 13.98], [4.462, 10.442, 16.823], [4.834, 1.212, 12.96], [4.99, 6.796, 17.68], [0.444, 3.178, 11.326], [6.261, 0.533, 14.442], [1.396, 1.475, 12.553], [1.114, 2.678, 14.847]]}, "structure_after_r2SCAN": {"cell_angstrom": [10.5, 10.5, 29.0], "elements": "O Si Si Si O O O Si O O O O O O O Si O O Si Si O O Si O O Si O O Si O Si O Si O Si O O O Si O O O O O Si Si O O O Si O O O O Si O O Si O O O O O Si O Si O Si Si Si O O O O O Hf O Hf O O Hf Hf Hf Hf Hf O O O Hf O O O O Hf O Hf O O O O O O O O O O O O O Hf O Hf Hf O Hf Hf O O O O Hf Hf O O O Hf O O Hf O Hf Hf Hf O O O Hf O O O O Hf O O O Y O O O Y O O Y O Eu O O O Y Y Y O O Eu", "tags": "11101010011010101100010010001110100001111110111101101010100001010011101011112111111121212122222122121222122212212221111121112221112222112212212111111111111111111111", "positions_angstrom": [[9.019, 10.16, 13.623], [5.641, 7.172, 13.858], [2.671, 6.73, 10.456], [6.634, 8.382, 7.461], [3.873, 7.835, 10.314], [3.826, 2.789, 8.776], [7.325, 0.926, 10.016], [9.465, 2.589, 8.228], [0.504, 2.255, 7.765], [9.507, 3.005, 14.504], [1.251, 7.363, 10.092], [0.215, 10.23, 7.722], [5.672, 7.769, 15.363], [9.564, 5.928, 6.041], [7.62, 3.606, 10.725], [0.152, 10.073, 6.087], [8.888, 5.171, 12.932], [7.16, 3.711, 14.566], [8.408, 1.641, 5.792], [4.251, 2.934, 7.236], [5.741, 6.997, 7.462], [5.56, 9.812, 11.128], [5.97, 5.375, 7.383], [7.142, 5.053, 6.32], [6.829, 6.005, 11.275], [5.689, 0.572, 6.054], [8.088, 7.968, 6.917], [10.138, 7.206, 8.352], [8.049, 2.062, 10.997], [9.454, 7.692, 12.828], [6.528, 4.694, 10.422], [8.391, 1.663, 7.426], [3.64, 3.917, 9.921], [6.766, 9.087, 8.903], [2.854, 0.858, 6.099], [1.548, 0.157, 5.427], [4.211, 0.313, 5.384], [1.352, 0.817, 9.98], [10.396, 6.453, 9.774], [7.162, 7.238, 13.288], [5.01, 4.154, 10.855], [8.201, 9.302, 11.215], [0.352, 4.939, 10.07], [4.683, 4.481, 6.937], [9.389, 9.257, 12.347], [4.272, 8.848, 11.5], [3.59, 0.392, 14.214], [9.411, 2.278, 9.797], [3.076, 2.492, 6.174], [3.84, 0.761, 15.715], [9.088, 6.689, 10.706], [6.43, 4.784, 8.819], [0.377, 9.594, 11.766], [9.149, 4.119, 7.832], [8.625, 4.383, 14.38], [2.651, 0.53, 7.71], [3.077, 9.983, 11.639], [9.586, 7.378, 6.818], [9.504, 0.503, 5.393], [8.792, 3.213, 5.393], [6.974, 1.133, 5.203], [2.718, 3.295, 11.055], [6.045, 9.573, 6.548], [1.562, 0.181, 11.521], [5.433, 1.809, 7.09], [8.686, 4.574, 6.338], [9.244, 1.903, 12.138], [7.003, 9.882, 10.281], [8.205, 6.547, 12.139], [1.196, 0.878, 8.343], [3.4, 2.554, 18.088], [10.424, 8.464, 5.921], [6.918, 1.815, 12.292], [10.5, 1.99, 17.94], [1.648, 2.344, 19.926], [10.459, 8.363, 19.207], [10.438, 1.046, 21.69], [1.912, 1.118, 18.287], [4.951, 5.11, 19.178], [6.759, 5.134, 17.009], [5.157, 1.376, 18.142], [10.49, 3.539, 19.325], [8.543, 1.153, 18.026], [3.42, 3.926, 19.465], [6.938, 4.825, 23.078], [9.034, 9.874, 18.938], [5.19, 8.777, 23.443], [5.192, 2.456, 19.886], [5.19, 7.409, 21.972], [9.026, 4.78, 18.634], [3.434, 3.574, 21.492], [6.938, 6.293, 21.684], [10.442, 3.574, 21.495], [10.438, 4.823, 23.081], [3.436, 1.045, 21.687], [8.137, 1.407, 13.928], [5.185, 3.528, 23.443], [1.691, 8.774, 23.444], [5.253, 8.037, 19.559], [10.437, 6.293, 21.688], [3.672, 0.154, 18.998], [1.69, 3.527, 23.455], [1.687, 0.716, 23.505], [8.688, 0.72, 23.504], [3.174, 7.428, 17.778], [8.684, 5.972, 23.502], [6.945, 3.572, 21.495], [5.189, 0.718, 23.497], [7.34, 7.78, 17.572], [5.189, 2.159, 21.971], [6.946, 8.822, 21.489], [1.983, 5.842, 16.832], [1.687, 7.408, 21.97], [1.687, 5.97, 23.502], [8.689, 7.41, 21.97], [8.604, 6.137, 17.244], [4.81, 2.102, 16.15], [10.389, 7.089, 17.654], [1.254, 4.163, 16.183], [6.924, 2.402, 17.827], [10.438, 10.07, 23.075], [3.22, 8.707, 19.277], [6.685, -0.064, 18.308], [1.652, 4.77, 18.896], [3.44, 6.294, 21.688], [6.94, 10.074, 23.074], [10.44, 8.823, 21.488], [8.753, 2.396, 19.831], [7.198, 8.797, 19.351], [8.393, 0.731, 16.096], [1.687, 2.161, 21.979], [8.69, 2.163, 21.977], [3.437, 10.07, 23.074], [8.693, 3.528, 23.454], [3.932, 5.111, 16.448], [8.668, 7.484, 19.885], [3.437, 4.822, 23.079], [6.942, 1.044, 21.684], [2.311, 1.033, 16.3], [5.19, 5.97, 23.505], [8.692, 8.777, 23.445], [5.331, 4.005, 15.44], [3.437, 8.822, 21.487], [1.666, 7.57, 19.956], [2.528, 6.413, 12.045], [6.913, 3.985, 19.27], [1.714, 6.821, 15.207], [5.096, 5.632, 13.98], [1.36, 9.725, 18.649], [3.515, 4.599, 12.741], [9.105, 5.53, 15.43], [4.674, 8.088, 12.87], [6.712, 9.644, 15.937], [3.184, 5.442, 9.551], [0.682, 6.328, 13.468], [1.358, 4.187, 13.226], [4.365, 3.077, 13.918], [4.693, 10.24, 16.651], [4.918, 1.178, 12.788], [5.204, 6.681, 17.471], [0.487, 3.147, 11.314], [6.366, 0.468, 14.307], [1.468, 1.406, 12.543], [1.203, 2.55, 14.78]]}, "run_times": ["melt and quench of 2 cells with the learned potential PET-MAD, 64 runs (164 atoms): 2,312 to 5,777 s each on 4 vCPUs (AMD EPYC, Intel Xeon).", "r²SCAN relaxation in VASP, 128 runs (164 atoms): 1,114 to 4,416 s each on 16 vCPUs (AMD EPYC, Intel Xeon).", "HSE06 single point in VASP, 4 runs (164 atoms): 1,417 to 2,151 s each on 16 vCPUs (AMD EPYC)."]}